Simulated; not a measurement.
{"formula": "SrAg4Sn", "space_group": "F-43m", "property": "electric field gradients and quadrupole couplings", "method": {"name": "r²SCAN", "program": "dft", "known_error": "In our tests on 74 crystals, 83 quadrupole couplings of various elements lay typically 10% from the measured ones, and within 25% four times in five, though small ones can be far off."}, "notes": ["The gradients are for atoms at rest. Vzz is the tensor's principal value of largest size.", "Spin–orbit coupling is left out, which can move the gradients at and beside Sn. In our tests it moved some heavy elements' by next to nothing, and Bi's in Bi₂Se₃ by over half.", "The remaining notes are on the crystal's structure and ground state.", "In an intermetallic compound, boride, carbide or silicide of a transition metal, the gap in r²SCAN can be too wide as well as too narrow."], "structure": {"cell": {"a": 8.018}, "sites": [["Sr", "4a", 0, 0, 0], ["Ag", "16e", 0.6251, 0.6251, 0.6251], ["Sn", "4c", 0.25, 0.25, 0.25]], "relaxed_in": "r²SCAN", "starting_structure": "a calculated one from the Alexandria database"}, "values": {"sites": {"Sr": {"Vzz_1e21_V_per_m2": 0.0}, "Ag": {"Vzz_1e21_V_per_m2": -9.96, "asymmetry": 0.0, "Vzz_axis": "along ⟨111⟩"}, "Sn": {"Vzz_1e21_V_per_m2": 0.0}}}, "ground_state": {"method": "r²SCAN", "program": "dft", "energy_above_hull_meV_per_atom": 54, "magnetic_order": "none"}, "notes_on_the_results": {"notes": ["Among the atoms of Ag, Vzz lies along 4 different directions.", "By Löwdin's projections, Ag's d orbitals hold 9.84 electrons, and dxy + dx²−y² − (dxz + dyz)/2 − dz² is 0.00, with z along the axis of Vzz. These counts move charge from anions to cations, so they compare only between sites with like neighbours, and to about 0.03 electron. A positive imbalance makes Vzz more positive, but uneven p orbitals, which aren't counted, often outweigh it."]}, "run_times": {"this_property": ["r²SCAN single point with electric field gradients (6 atoms, 7×7×7 k-mesh): 7 s on 4 vCPUs (AMD EPYC).", "r²SCAN single point (6 atoms, 7×7×7 k-mesh): 8 s on 4 vCPUs (AMD EPYC).", "Together these used 60 vCPU-seconds."]}}